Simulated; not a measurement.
{"formula": "MgCu2Ga", "space_group": "Fm-3m", "property": "orbital make-up of the electronic states", "method": {"name": "r²SCAN, with Löwdin's projections of the states", "program": "our DFT code", "known_error": "In our tests on 61 crystals, our DFT code and VASP agreed within 0.05 eV on a centre and 1 point on a share nine times in ten, but another choice of orbitals often changes a share by 10 to 60% of itself, and typically moves a centre by 0.1 eV, or by 0.3 for an early metal's d and 0.7 for a metal's p."}, "notes": ["Our DFT code projects the states on free atoms' orbitals, made orthogonal by Löwdin's method, and our own script averages over energy, so counts and shares are approximate.", "A shell's centre is the mean energy of the middle 80% of its filled states, over all its element's atoms, and its marks are the means around their 10% and 90% points. Its count includes its share of the bonds, so a formally empty shell has one too.", "Energies are from the Fermi level, and states are counted down to −12 eV, or −17 for Ga 4s and Ga 4p. A shell may have gaps between its marks, so its centre is a mean and needn't be a level. Weight in a distant band can pull a mark far out, and the centre too.", "Densities of states are of both spins, and are converged to about 5%, except beside narrow peaks and in dips. Those at the Fermi level are averaged over about 0.1 eV, so beside a steep edge they take in its tail.", "The rest of the states lies in shells that aren't named, such as most elements' outer s, or in no orbital, as between the atoms. Most metals' empty p shells aren't projected on, so their neighbours' counts and shares take in part of that weight."], "caution": "The crystal's structure or ground state is in some doubt; see the notes after the results.", "structure": {"cell": {"a": 6.034}, "sites": [["Mg", "4a", 0, 0, 0], ["Cu", "8c", 0.25, 0.25, 0.25], ["Ga", "4b", 0.5, 0.5, 0.5]], "relaxed_in": "r²SCAN", "starting_structure": "a calculated one from the Alexandria database"}, "values": {"filled_shells": {"Cu 3d": {"electrons_per_atom": 9.8, "centre_eV": -3.64, "lower_mark_eV": -4.5, "upper_mark_eV": -2.8}, "Ga 4s": {"electrons_per_atom": 1.4, "centre_eV": -7.16, "lower_mark_eV": -9.5, "upper_mark_eV": -1.9}, "Ga 4p": {"electrons_per_atom": 3.3, "centre_eV": -3.52, "lower_mark_eV": -6.6, "upper_mark_eV": -0.7}}, "states_at_the_fermi_level_per_eV_per_atom": 0.2, "mean_states_per_eV_per_atom_in_ranges_from_the_fermi_level": {"−1.5 to 0 eV": 0.27, "−0.3 to 0 eV": 0.22, "0 to 0.3 eV": 0.19, "0 to 1.5 eV": 0.2}, "shares_at_the_fermi_level_percent": {"Ga 4p": 51, "Cu 3d": 16, "Ga 4s": 6, "the rest": 27}, "states_at_the_fermi_level_per_eV_per_atom_of_its_element": {"Cu 3d": 0.062, "Ga 4s": 0.05, "Ga 4p": 0.41}}, "ground_state": {"method": "r²SCAN", "program": "our DFT code", "energy_above_hull_meV_per_atom": 75, "magnetic_order": "none"}, "notes_on_the_results": {"notes": ["Within 1.5 eV of the Fermi level the density of states, per eV and atom and averaged over about 0.1 eV, is highest (0.35) at the lower end of that range. Within 1.5 eV of the Fermi level it is lowest (0.18) at +0.40 eV.", "The remaining notes are on the crystal's structure and ground state.", "Another structure of this formula, one built by analogy with a form of MgAu₂Ga, in space group P6_3/mmc, lies 45 meV per atom below the crystal."]}, "run_times": {"this_property": ["Our DFT code, r²SCAN single point with density of states (4 atoms, 10×10×10 k-mesh, 19×19×19 k-mesh for the density of states): 19 s on 4 vCPUs (Intel Xeon)."]}}